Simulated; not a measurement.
{"formula": "In7GaO12", "space_group": "C2/c", "property": "shifts of the vibrations at Γ with pressure", "method": {"name": "harmonic modes at Γ, from force constants by perturbation theory in r²SCAN, in cells with 2% less and more volume, with the shape and atoms relaxed", "program": "The DFT code, with our own scripts for the modes and their slopes", "known_error": "In our tests on 14 insulators without moments, half of 62 measured slopes, all under 10 cm⁻¹ per GPa, were met within 0.4, and nine in ten within 1.1."}, "notes": ["A Grüneisen parameter is −d ln ν/d ln V, and a slope is that times the frequency over the bulk modulus, both at zero pressure and 0 K.", "In our tests, two codes' Grüneisen parameters differed by up to 0.15 for lines above 170 cm⁻¹, and mostly by up to 0.4 for those from 90 to 150, and none under 90 was compared. For a line near 90 cm⁻¹ that pressure softens fast, they were −5.9 and −4.4.", "Polar modes are taken at their transverse frequencies.", "The cell's angles change too, so the axes' changes needn't add up to the volume's.", "The remaining notes are on the crystal's structure and ground state.", "The gap of an oxide of Zn, Cd, In or tetravalent Sn in r²SCAN is often half the real one."], "values": {"highest_mode_slope_cm-1_per_GPa": 5.7, "highest_mode_gruneisen_parameter": 1.54, "least_gruneisen_parameter_of_modes_from_50_cm-1": -0.4, "modes": [{"frequency_cm-1": 98, "symmetry": "Au", "allowed_in": "infrared", "gruneisen_parameter": -0.4, "slope_cm-1_per_GPa": -0.2, "kinetic_energy_and_motion": "In 92%"}, {"frequency_cm-1": 105, "symmetry": "Bu", "allowed_in": "infrared", "gruneisen_parameter": -0.1, "slope_cm-1_per_GPa": -0.1, "kinetic_energy_and_motion": "In 85%"}, {"frequency_cm-1": 108, "symmetry": "Bg", "allowed_in": "Raman", "gruneisen_parameter": 0.4, "slope_cm-1_per_GPa": 0.2, "kinetic_energy_and_motion": "In 94%"}, {"frequency_cm-1": 109, "symmetry": "Ag", "allowed_in": "Raman", "gruneisen_parameter": 0.3, "slope_cm-1_per_GPa": 0.2, "kinetic_energy_and_motion": "In 94%"}, {"frequency_cm-1": 109, "symmetry": "Bg", "allowed_in": "Raman", "gruneisen_parameter": 0.2, "slope_cm-1_per_GPa": 0.1, "kinetic_energy_and_motion": "In 94%"}, {"frequency_cm-1": 109, "symmetry": "Bu", "allowed_in": "infrared", "gruneisen_parameter": 0.0, "slope_cm-1_per_GPa": 0.0, "kinetic_energy_and_motion": "In 83%"}, {"frequency_cm-1": 115, "symmetry": "Au", "allowed_in": "infrared", "gruneisen_parameter": 0.1, "slope_cm-1_per_GPa": 0.1, "kinetic_energy_and_motion": "In 84%"}, {"frequency_cm-1": 118, "symmetry": "Bg", "allowed_in": "Raman", "gruneisen_parameter": 0.6, "slope_cm-1_per_GPa": 0.4, "kinetic_energy_and_motion": "In 94%"}, {"frequency_cm-1": 120, "symmetry": "Ag", "allowed_in": "Raman", "gruneisen_parameter": 0.6, "slope_cm-1_per_GPa": 0.4, "kinetic_energy_and_motion": "In 93%"}, {"frequency_cm-1": 121, "symmetry": "Au", "allowed_in": "infrared", "gruneisen_parameter": 0.7, "slope_cm-1_per_GPa": 0.5, "kinetic_energy_and_motion": "In 85%"}, {"frequency_cm-1": 121, "symmetry": "Bg", "allowed_in": "Raman", "gruneisen_parameter": 0.6, "slope_cm-1_per_GPa": 0.4, "kinetic_energy_and_motion": "In 92%"}, {"frequency_cm-1": 125, "symmetry": "Bu", "allowed_in": "infrared", "gruneisen_parameter": 0.7, "slope_cm-1_per_GPa": 0.5, "kinetic_energy_and_motion": "In 90%"}, {"frequency_cm-1": 125, "symmetry": "Au", "allowed_in": "infrared", "gruneisen_parameter": 0.7, "slope_cm-1_per_GPa": 0.5, "kinetic_energy_and_motion": "In 76%, Ga 17%"}, {"frequency_cm-1": 133, "symmetry": "Au", "allowed_in": "infrared", "gruneisen_parameter": 1.4, "slope_cm-1_per_GPa": 1.1, "kinetic_energy_and_motion": "In 58%, Ga 37%"}, {"frequency_cm-1": 135, "symmetry": "Bu", "allowed_in": "infrared", "gruneisen_parameter": 1.4, "slope_cm-1_per_GPa": 1.1, "kinetic_energy_and_motion": "In 69%, Ga 25%"}, {"frequency_cm-1": 140, "symmetry": "Ag", "allowed_in": "Raman", "gruneisen_parameter": 1.1, "slope_cm-1_per_GPa": 0.9, "kinetic_energy_and_motion": "In 91%"}, {"frequency_cm-1": 149, "symmetry": "Ag", "allowed_in": "Raman", "gruneisen_parameter": 1.7, "slope_cm-1_per_GPa": 1.4, "kinetic_energy_and_motion": "In 92%"}, {"frequency_cm-1": 149, "symmetry": "Bg", "allowed_in": "Raman", "gruneisen_parameter": 1.8, "slope_cm-1_per_GPa": 1.5, "kinetic_energy_and_motion": "In 93%"}, {"frequency_cm-1": 151, "symmetry": "Bg", "allowed_in": "Raman", "gruneisen_parameter": 1.5, "slope_cm-1_per_GPa": 1.3, "kinetic_energy_and_motion": "In 93%"}, {"frequency_cm-1": 154, "symmetry": "Bu", "allowed_in": "infrared", "gruneisen_parameter": 1.1, "slope_cm-1_per_GPa": 1.0, "kinetic_energy_and_motion": "In 90%"}, {"frequency_cm-1": 155, "symmetry": "Bu", "allowed_in": "infrared", "gruneisen_parameter": 1.2, "slope_cm-1_per_GPa": 1.1, "kinetic_energy_and_motion": "In 87%"}, {"frequency_cm-1": 155, "symmetry": "Au", "allowed_in": "infrared", "gruneisen_parameter": 1.1, "slope_cm-1_per_GPa": 1.0, "kinetic_energy_and_motion": "In 93%"}, {"frequency_cm-1": 156, "symmetry": "Bu", "allowed_in": "infrared", "gruneisen_parameter": 1.0, "slope_cm-1_per_GPa": 0.9, "kinetic_energy_and_motion": "In 89%"}, {"frequency_cm-1": 160, "symmetry": "Au", "allowed_in": "infrared", "gruneisen_parameter": 1.2, "slope_cm-1_per_GPa": 1.1, "kinetic_energy_and_motion": "In 70%, Ga 26%"}, {"frequency_cm-1": 160, "symmetry": "Bu", "allowed_in": "infrared", "gruneisen_parameter": 1.3, "slope_cm-1_per_GPa": 1.2, "kinetic_energy_and_motion": "In 72%, Ga 24%"}, {"frequency_cm-1": 166, "symmetry": "Ag", "allowed_in": "Raman", "gruneisen_parameter": 1.3, "slope_cm-1_per_GPa": 1.2, "kinetic_energy_and_motion": "In 89%"}, {"frequency_cm-1": 167, "symmetry": "Ag", "allowed_in": "Raman", "gruneisen_parameter": 1.2, "slope_cm-1_per_GPa": 1.2, "kinetic_energy_and_motion": "In 90%"}, {"frequency_cm-1": 180, "symmetry": "Bu", "allowed_in": "infrared", "gruneisen_parameter": 1.21, "slope_cm-1_per_GPa": 1.3, "kinetic_energy_and_motion": "In 75%, Ga 19%"}, {"frequency_cm-1": 183, "symmetry": "Au", "allowed_in": "infrared", "gruneisen_parameter": 1.14, "slope_cm-1_per_GPa": 1.2, "kinetic_energy_and_motion": "In 75%, Ga 19%"}, {"frequency_cm-1": 191, "symmetry": "Bu", "allowed_in": "infrared", "gruneisen_parameter": 1.34, "slope_cm-1_per_GPa": 1.5, "kinetic_energy_and_motion": "In 53%, Ga 38%"}, {"frequency_cm-1": 200, "symmetry": "Au", "allowed_in": "infrared", "gruneisen_parameter": 1.85, "slope_cm-1_per_GPa": 2.1, "kinetic_energy_and_motion": "In 72%, Ga 21%"}, {"frequency_cm-1": 201, "symmetry": "Bg", "allowed_in": "Raman", "gruneisen_parameter": 1.59, "slope_cm-1_per_GPa": 1.9, "kinetic_energy_and_motion": "In 89%"}, {"frequency_cm-1": 205, "symmetry": "Ag", "allowed_in": "Raman", "gruneisen_parameter": 1.51, "slope_cm-1_per_GPa": 1.8, "kinetic_energy_and_motion": "In 89%"}, {"frequency_cm-1": 208, "symmetry": "Bg", "allowed_in": "Raman", "gruneisen_parameter": 1.37, "slope_cm-1_per_GPa": 1.6, "kinetic_energy_and_motion": "In 89%"}, {"frequency_cm-1": 211, "symmetry": "Au", "allowed_in": "infrared", "gruneisen_parameter": 1.66, "slope_cm-1_per_GPa": 2.0, "kinetic_energy_and_motion": "In 80%"}, {"frequency_cm-1": 215, "symmetry": "Bg", "allowed_in": "Raman", "gruneisen_parameter": 1.3, "slope_cm-1_per_GPa": 1.6, "kinetic_energy_and_motion": "In 93%"}, {"frequency_cm-1": 215, "symmetry": "Ag", "allowed_in": "Raman", "gruneisen_parameter": 1.29, "slope_cm-1_per_GPa": 1.6, "kinetic_energy_and_motion": "In 93%"}, {"frequency_cm-1": 216, "symmetry": "Bg", "allowed_in": "Raman", "gruneisen_parameter": 1.3, "slope_cm-1_per_GPa": 1.6, "kinetic_energy_and_motion": "In 93%"}, {"frequency_cm-1": 218, "symmetry": "Au", "allowed_in": "infrared", "gruneisen_parameter": 1.85, "slope_cm-1_per_GPa": 2.3, "kinetic_energy_and_motion": "In 57%, Ga 34%"}, {"frequency_cm-1": 225, "symmetry": "Bu", "allowed_in": "infrared", "gruneisen_parameter": 1.45, "slope_cm-1_per_GPa": 1.9, "kinetic_energy_and_motion": "In 73%, Ga 20%"}, {"frequency_cm-1": 228, "symmetry": "Bu", "allowed_in": "infrared", "gruneisen_parameter": 1.73, "slope_cm-1_per_GPa": 2.3, "kinetic_energy_and_motion": "Ga 46%, In 45%"}, {"frequency_cm-1": 239, "symmetry": "Au", "allowed_in": "infrared", "gruneisen_parameter": 1.79, "slope_cm-1_per_GPa": 2.5, "kinetic_energy_and_motion": "Ga 59%, In 31%"}, {"frequency_cm-1": 268, "symmetry": "Bu", "allowed_in": "infrared", "gruneisen_parameter": 1.28, "slope_cm-1_per_GPa": 2.0, "kinetic_energy_and_motion": "In 78%, Ga 16%"}, {"frequency_cm-1": 270, "symmetry": "Au", "allowed_in": "infrared", "gruneisen_parameter": 1.35, "slope_cm-1_per_GPa": 2.1, "kinetic_energy_and_motion": "In 70%, Ga 20%"}, {"frequency_cm-1": 276, "symmetry": "Bu", "allowed_in": "infrared", "gruneisen_parameter": 1.34, "slope_cm-1_per_GPa": 2.1, "kinetic_energy_and_motion": "In 63%, Ga 28%"}, {"frequency_cm-1": 283, "symmetry": "Ag", "allowed_in": "Raman", "gruneisen_parameter": 2.45, "slope_cm-1_per_GPa": 4.0, "kinetic_energy_and_motion": "O 95%"}, {"frequency_cm-1": 290, "symmetry": "Ag", "allowed_in": "Raman", "gruneisen_parameter": 2.0, "slope_cm-1_per_GPa": 3.4, "kinetic_energy_and_motion": "O 96%"}, {"frequency_cm-1": 296, "symmetry": "Bg", "allowed_in": "Raman", "gruneisen_parameter": 1.99, "slope_cm-1_per_GPa": 3.4, "kinetic_energy_and_motion": "O 93%"}, {"frequency_cm-1": 297, "symmetry": "Bg", "allowed_in": "Raman", "gruneisen_parameter": 2.18, "slope_cm-1_per_GPa": 3.8, "kinetic_energy_and_motion": "O 97%"}, {"frequency_cm-1": 300, "symmetry": "Bu", "allowed_in": "infrared", "gruneisen_parameter": 2.23, "slope_cm-1_per_GPa": 3.9, "kinetic_energy_and_motion": "O 85%"}, {"frequency_cm-1": 306, "symmetry": "Ag", "allowed_in": "Raman", "gruneisen_parameter": 1.9, "slope_cm-1_per_GPa": 3.4, "kinetic_energy_and_motion": "O 95%; stretches In–O"}, {"frequency_cm-1": 310, "symmetry": "Au", "allowed_in": "infrared", "gruneisen_parameter": 2.13, "slope_cm-1_per_GPa": 3.8, "kinetic_energy_and_motion": "O 82%"}, {"frequency_cm-1": 311, "symmetry": "Ag", "allowed_in": "Raman", "gruneisen_parameter": 1.64, "slope_cm-1_per_GPa": 3.0, "kinetic_energy_and_motion": "O 96%; stretches In–O"}, {"frequency_cm-1": 317, "symmetry": "Bg", "allowed_in": "Raman", "gruneisen_parameter": 1.33, "slope_cm-1_per_GPa": 2.5, "kinetic_energy_and_motion": "O 96%; stretches In–O"}, {"frequency_cm-1": 320, "symmetry": "Bu", "allowed_in": "infrared", "gruneisen_parameter": 2.02, "slope_cm-1_per_GPa": 3.8, "kinetic_energy_and_motion": "O 85%; stretches In–O"}, {"frequency_cm-1": 324, "symmetry": "Bg", "allowed_in": "Raman", "gruneisen_parameter": 1.47, "slope_cm-1_per_GPa": 2.8, "kinetic_energy_and_motion": "O 95%; stretches In–O"}, {"frequency_cm-1": 328, "symmetry": "Ag", "allowed_in": "Raman", "gruneisen_parameter": 1.62, "slope_cm-1_per_GPa": 3.1, "kinetic_energy_and_motion": "O 96%; stretches In–O"}, {"frequency_cm-1": 330, "symmetry": "Bu", "allowed_in": "infrared", "gruneisen_parameter": 1.9, "slope_cm-1_per_GPa": 3.6, "kinetic_energy_and_motion": "O 92%; stretches In–O"}, {"frequency_cm-1": 335, "symmetry": "Au", "allowed_in": "infrared", "gruneisen_parameter": 1.98, "slope_cm-1_per_GPa": 3.8, "kinetic_energy_and_motion": "O 92%; stretches In–O"}, {"frequency_cm-1": 342, "symmetry": "Bu", "allowed_in": "infrared", "gruneisen_parameter": 1.39, "slope_cm-1_per_GPa": 2.8, "kinetic_energy_and_motion": "O 89%; stretches In–O"}, {"frequency_cm-1": 348, "symmetry": "Au", "allowed_in": "infrared", "gruneisen_parameter": 1.7, "slope_cm-1_per_GPa": 3.4, "kinetic_energy_and_motion": "O 87%; stretches In–O"}, {"frequency_cm-1": 359, "symmetry": "Bu", "allowed_in": "infrared", "gruneisen_parameter": 1.72, "slope_cm-1_per_GPa": 3.6, "kinetic_energy_and_motion": "O 91%; stretches In–O"}, {"frequency_cm-1": 365, "symmetry": "Bg", "allowed_in": "Raman", "gruneisen_parameter": 1.88, "slope_cm-1_per_GPa": 4.0, "kinetic_energy_and_motion": "O 95%; stretches In–O"}, {"frequency_cm-1": 367, "symmetry": "Au", "allowed_in": "infrared", "gruneisen_parameter": 1.52, "slope_cm-1_per_GPa": 3.2, "kinetic_energy_and_motion": "O 97%"}, {"frequency_cm-1": 368, "symmetry": "Bu", "allowed_in": "infrared", "gruneisen_parameter": 1.81, "slope_cm-1_per_GPa": 3.9, "kinetic_energy_and_motion": "O 86%; stretches In–O"}, {"frequency_cm-1": 370, "symmetry": "Ag", "allowed_in": "Raman", "gruneisen_parameter": 1.84, "slope_cm-1_per_GPa": 4.0, "kinetic_energy_and_motion": "O 94%; stretches In–O"}, {"frequency_cm-1": 372, "symmetry": "Bg", "allowed_in": "Raman", "gruneisen_parameter": 1.76, "slope_cm-1_per_GPa": 3.8, "kinetic_energy_and_motion": "O 94%; stretches In–O"}, {"frequency_cm-1": 374, "symmetry": "Bu", "allowed_in": "infrared", "gruneisen_parameter": 1.61, "slope_cm-1_per_GPa": 3.5, "kinetic_energy_and_motion": "O 93%; stretches In–O"}, {"frequency_cm-1": 381, "symmetry": "Ag", "allowed_in": "Raman", "gruneisen_parameter": 1.6, "slope_cm-1_per_GPa": 3.5, "kinetic_energy_and_motion": "O 95%; stretches In–O"}, {"frequency_cm-1": 382, "symmetry": "Bu", "allowed_in": "infrared", "gruneisen_parameter": 1.77, "slope_cm-1_per_GPa": 3.9, "kinetic_energy_and_motion": "O 94%; stretches In–O"}, {"frequency_cm-1": 385, "symmetry": "Au", "allowed_in": "infrared", "gruneisen_parameter": 1.81, "slope_cm-1_per_GPa": 4.0, "kinetic_energy_and_motion": "O 94%; stretches In–O"}, {"frequency_cm-1": 386, "symmetry": "Bg", "allowed_in": "Raman", "gruneisen_parameter": 1.62, "slope_cm-1_per_GPa": 3.6, "kinetic_energy_and_motion": "O 94%; stretches In–O"}, {"frequency_cm-1": 388, "symmetry": "Au", "allowed_in": "infrared", "gruneisen_parameter": 1.8, "slope_cm-1_per_GPa": 4.0, "kinetic_energy_and_motion": "O 92%; stretches In–O"}, {"frequency_cm-1": 388, "symmetry": "Bu", "allowed_in": "infrared", "gruneisen_parameter": 1.97, "slope_cm-1_per_GPa": 4.4, "kinetic_energy_and_motion": "O 95%"}, {"frequency_cm-1": 392, "symmetry": "Bg", "allowed_in": "Raman", "gruneisen_parameter": 1.56, "slope_cm-1_per_GPa": 3.5, "kinetic_energy_and_motion": "O 95%; stretches In–O"}, {"frequency_cm-1": 403, "symmetry": "Ag", "allowed_in": "Raman", "gruneisen_parameter": 1.57, "slope_cm-1_per_GPa": 3.7, "kinetic_energy_and_motion": "O 94%; stretches In–O"}, {"frequency_cm-1": 408, "symmetry": "Bu", "allowed_in": "infrared", "gruneisen_parameter": 1.7, "slope_cm-1_per_GPa": 4.0, "kinetic_energy_and_motion": "O 92%; stretches In–O"}, {"frequency_cm-1": 409, "symmetry": "Au", "allowed_in": "infrared", "gruneisen_parameter": 1.42, "slope_cm-1_per_GPa": 3.4, "kinetic_energy_and_motion": "O 94%; stretches In–O"}, {"frequency_cm-1": 410, "symmetry": "Ag", "allowed_in": "Raman", "gruneisen_parameter": 1.63, "slope_cm-1_per_GPa": 3.9, "kinetic_energy_and_motion": "O 93%; stretches In–O"}, {"frequency_cm-1": 415, "symmetry": "Au", "allowed_in": "infrared", "gruneisen_parameter": 1.34, "slope_cm-1_per_GPa": 3.2, "kinetic_energy_and_motion": "O 95%; stretches In–O"}, {"frequency_cm-1": 435, "symmetry": "Au", "allowed_in": "infrared", "gruneisen_parameter": 1.39, "slope_cm-1_per_GPa": 3.5, "kinetic_energy_and_motion": "O 93%; stretches In–O"}, {"frequency_cm-1": 437, "symmetry": "Au", "allowed_in": "infrared", "gruneisen_parameter": 1.38, "slope_cm-1_per_GPa": 3.5, "kinetic_energy_and_motion": "O 92%; stretches In–O"}, {"frequency_cm-1": 448, "symmetry": "Bg", "allowed_in": "Raman", "gruneisen_parameter": 1.23, "slope_cm-1_per_GPa": 3.2, "kinetic_energy_and_motion": "O 96%; stretches In–O"}, {"frequency_cm-1": 456, "symmetry": "Ag", "allowed_in": "Raman", "gruneisen_parameter": 1.23, "slope_cm-1_per_GPa": 3.2, "kinetic_energy_and_motion": "O 95%; stretches In–O"}, {"frequency_cm-1": 460, "symmetry": "Bg", "allowed_in": "Raman", "gruneisen_parameter": 1.28, "slope_cm-1_per_GPa": 3.4, "kinetic_energy_and_motion": "O 95%; stretches In–O"}, {"frequency_cm-1": 464, "symmetry": "Au", "allowed_in": "infrared", "gruneisen_parameter": 1.25, "slope_cm-1_per_GPa": 3.4, "kinetic_energy_and_motion": "O 95%; stretches In–O"}, {"frequency_cm-1": 469, "symmetry": "Bg", "allowed_in": "Raman", "gruneisen_parameter": 1.55, "slope_cm-1_per_GPa": 4.2, "kinetic_energy_and_motion": "O 93%; stretches In–O"}, {"frequency_cm-1": 470, "symmetry": "Bu", "allowed_in": "infrared", "gruneisen_parameter": 1.1, "slope_cm-1_per_GPa": 3.0, "kinetic_energy_and_motion": "O 98%; stretches In–O"}, {"frequency_cm-1": 470, "symmetry": "Ag", "allowed_in": "Raman", "gruneisen_parameter": 1.52, "slope_cm-1_per_GPa": 4.2, "kinetic_energy_and_motion": "O 93%; stretches In–O"}, {"frequency_cm-1": 473, "symmetry": "Bu", "allowed_in": "infrared", "gruneisen_parameter": 1.06, "slope_cm-1_per_GPa": 2.9, "kinetic_energy_and_motion": "O 97%; stretches In–O"}, {"frequency_cm-1": 474, "symmetry": "Au", "allowed_in": "infrared", "gruneisen_parameter": 1.1, "slope_cm-1_per_GPa": 3.0, "kinetic_energy_and_motion": "O 97%; stretches In–O"}, {"frequency_cm-1": 474, "symmetry": "Bg", "allowed_in": "Raman", "gruneisen_parameter": 1.43, "slope_cm-1_per_GPa": 3.9, "kinetic_energy_and_motion": "O 93%; stretches In–O"}, {"frequency_cm-1": 500, "symmetry": "Ag", "allowed_in": "Raman", "gruneisen_parameter": 1.1, "slope_cm-1_per_GPa": 3.2, "kinetic_energy_and_motion": "O 98%; stretches In–O"}, {"frequency_cm-1": 510, "symmetry": "Bg", "allowed_in": "Raman", "gruneisen_parameter": 1.52, "slope_cm-1_per_GPa": 4.5, "kinetic_energy_and_motion": "O 98%; stretches In–O"}, {"frequency_cm-1": 513, "symmetry": "Bg", "allowed_in": "Raman", "gruneisen_parameter": 1.54, "slope_cm-1_per_GPa": 4.6, "kinetic_energy_and_motion": "O 99%; stretches In–O"}, {"frequency_cm-1": 513, "symmetry": "Ag", "allowed_in": "Raman", "gruneisen_parameter": 1.54, "slope_cm-1_per_GPa": 4.6, "kinetic_energy_and_motion": "O 99%; stretches In–O"}, {"frequency_cm-1": 517, "symmetry": "Bu", "allowed_in": "infrared", "gruneisen_parameter": 1.52, "slope_cm-1_per_GPa": 4.5, "kinetic_energy_and_motion": "O 96%; stretches In–O"}, {"frequency_cm-1": 527, "symmetry": "Au", "allowed_in": "infrared", "gruneisen_parameter": 1.58, "slope_cm-1_per_GPa": 4.8, "kinetic_energy_and_motion": "O 96%; stretches In–O"}, {"frequency_cm-1": 531, "symmetry": "Bg", "allowed_in": "Raman", "gruneisen_parameter": 1.45, "slope_cm-1_per_GPa": 4.5, "kinetic_energy_and_motion": "O 98%; stretches In–O"}, {"frequency_cm-1": 533, "symmetry": "Bu", "allowed_in": "infrared", "gruneisen_parameter": 1.63, "slope_cm-1_per_GPa": 5.0, "kinetic_energy_and_motion": "O 96%; stretches In–O"}, {"frequency_cm-1": 538, "symmetry": "Ag", "allowed_in": "Raman", "gruneisen_parameter": 1.47, "slope_cm-1_per_GPa": 4.6, "kinetic_energy_and_motion": "O 97%; stretches In–O"}, {"frequency_cm-1": 545, "symmetry": "Bg", "allowed_in": "Raman", "gruneisen_parameter": 1.49, "slope_cm-1_per_GPa": 4.7, "kinetic_energy_and_motion": "O 97%; stretches In–O"}, {"frequency_cm-1": 556, "symmetry": "Au", "allowed_in": "infrared", "gruneisen_parameter": 1.46, "slope_cm-1_per_GPa": 4.7, "kinetic_energy_and_motion": "O 97%; stretches In–O"}, {"frequency_cm-1": 557, "symmetry": "Bu", "allowed_in": "infrared", "gruneisen_parameter": 1.49, "slope_cm-1_per_GPa": 4.8, "kinetic_energy_and_motion": "O 97%; stretches In–O"}, {"frequency_cm-1": 567, "symmetry": "Au", "allowed_in": "infrared", "gruneisen_parameter": 1.44, "slope_cm-1_per_GPa": 4.7, "kinetic_energy_and_motion": "O 97%; stretches In–O"}, {"frequency_cm-1": 570, "symmetry": "Bu", "allowed_in": "infrared", "gruneisen_parameter": 1.53, "slope_cm-1_per_GPa": 5.1, "kinetic_energy_and_motion": "O 97%; stretches In–O"}, {"frequency_cm-1": 590, "symmetry": "Ag", "allowed_in": "Raman", "gruneisen_parameter": 1.43, "slope_cm-1_per_GPa": 4.9, "kinetic_energy_and_motion": "O 100%; stretches In–O"}, {"frequency_cm-1": 592, "symmetry": "Ag", "allowed_in": "Raman", "gruneisen_parameter": 1.43, "slope_cm-1_per_GPa": 4.9, "kinetic_energy_and_motion": "O 100%; stretches In–O"}, {"frequency_cm-1": 592, "symmetry": "Bu", "allowed_in": "infrared", "gruneisen_parameter": 1.64, "slope_cm-1_per_GPa": 5.6, "kinetic_energy_and_motion": "O 97%; stretches In–O"}, {"frequency_cm-1": 595, "symmetry": "Au", "allowed_in": "infrared", "gruneisen_parameter": 1.6, "slope_cm-1_per_GPa": 5.5, "kinetic_energy_and_motion": "O 96%; stretches In–O"}, {"frequency_cm-1": 603, "symmetry": "Bu", "allowed_in": "infrared", "gruneisen_parameter": 1.6, "slope_cm-1_per_GPa": 5.6, "kinetic_energy_and_motion": "O 96%; stretches In–O"}, {"frequency_cm-1": 604, "symmetry": "Ag", "allowed_in": "Raman", "gruneisen_parameter": 1.53, "slope_cm-1_per_GPa": 5.3, "kinetic_energy_and_motion": "O 99%; stretches In–O"}, {"frequency_cm-1": 615, "symmetry": "Au", "allowed_in": "infrared", "gruneisen_parameter": 1.52, "slope_cm-1_per_GPa": 5.4, "kinetic_energy_and_motion": "O 97%; stretches In–O"}, {"frequency_cm-1": 619, "symmetry": "Au", "allowed_in": "infrared", "gruneisen_parameter": 1.56, "slope_cm-1_per_GPa": 5.6, "kinetic_energy_and_motion": "O 97%; stretches In–O"}, {"frequency_cm-1": 628, "symmetry": "Bg", "allowed_in": "Raman", "gruneisen_parameter": 1.44, "slope_cm-1_per_GPa": 5.2, "kinetic_energy_and_motion": "O 97%; stretches In–O"}, {"frequency_cm-1": 636, "symmetry": "Ag", "allowed_in": "Raman", "gruneisen_parameter": 1.54, "slope_cm-1_per_GPa": 5.7, "kinetic_energy_and_motion": "O 97%; stretches In–O"}, {"frequency_cm-1": 637, "symmetry": "Bg", "allowed_in": "Raman", "gruneisen_parameter": 1.54, "slope_cm-1_per_GPa": 5.7, "kinetic_energy_and_motion": "O 97%; stretches In–O"}], "bulk_modulus_GPa": 172, "percent_change_of_axes_for_1_percent_of_volume": {"a": 0.32, "b": 0.33, "c": 0.34}}, "structure": {"cell": {"a": 14.171, "b": 10.045, "c": 10.043, "beta": 134.84}, "sites": [["In", "4a", 0, 0, 0], ["In", "4e", 0, 0.2204, 0.25], ["In", "4e", 0, 0.7093, 0.25], ["In", "8f", 0.2148, 0.2512, 0.7178], ["In", "8f", 0.2446, 0.4973, 0.5299], ["Ga", "4b", 0, 0.5, 0], ["O", "8f", 0.0841, 0.3729, 0.4545], ["O", "8f", 0.098, 0.1341, 0.7419], ["O", "8f", 0.1269, 0.3665, 0.0392], ["O", "8f", 0.1336, 0.4155, 0.7617], ["O", "8f", 0.1346, 0.1396, 0.2293], ["O", "8f", 0.1398, 0.0983, 0.5065]], "relaxed_in": "r²SCAN", "starting_structure": "an ordered model of a disordered alloy, made by putting other elements into a structure from the Materials Project or the Crystallography Open Database and relaxing it with the learned potential PET-OMat"}, "ground_state": {"method": "r²SCAN", "program": "dft", "energy_above_hull_meV_per_atom": 19, "magnetic_order": "none"}, "notes_on_the_results": {"notes": ["A separate calculation of its harmonic spectrum, by frozen waves, found no imaginary mode at its own wavevectors."]}, "run_times": {"this_property": ["r²SCAN relaxation in a fixed cell, 7 runs (40 atoms, 72 k-points): from 26 s (2 steps) to 43 s (4 steps) on 16 vCPUs (AMD EPYC), summing to 3.9 min.", "r²SCAN DFPT Γ-point phonons with their ground state, 3 runs (40 atoms, 3×3×3 k-mesh): 2.3 to 2.8 min each on 16 vCPUs (AMD EPYC), summing to 7.5 min.", "Together these used 3.0 vCPU-hours."]}}